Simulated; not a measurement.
{"material": "amorphous Ge₃₄As₂₀Se₄₆", "family": "infrared chalcogenide glasses", "design": {"base": "Se", "second": "As", "second_percent": 20, "third": "Ge", "third_percent": 34, "fourth": null, "fourth_percent": 0}, "nominal_atomic_percent": {"As": 20.0, "Ge": 34.0, "Se": 46.0}, "method": "One cell of this glass, which learned potentials quenched from the melt and DFT then relaxed. One cell's values scatter about the glass's. The melts were cooled under a load, which was chosen to bring six trial glasses near their measured densities. So fast a quench leaves more disorder than a real glass has, and the composition may really crystallise or unmix. VASP then calculated the cells in r²SCAN+rVV10 at one k-point, without spin. A cell counts as relaxed if no force is over 0.15 eV/Å. A learned potential proposes how the ions follow a strain or a field, and directions in which it slides are pinned. That can leave one cell's modulus a fifth too high. The moduli are Voigt's averages, an upper bound. Neighbours are counted within 0.4 Å of the sum of their covalent radii but not across four-membered rings, and their means are over the atoms. The mean bond length averages each kind of bond's median. The formation energy is from the elements' crystals and molecules, whose runs had their own cutoff and k-meshes, with no correction. The electrons' responses are plain r²SCAN's. The spectrum is of independent electrons on a finer mesh, with the empty bands raised by HSE06's shift. Tauc's line is fitted where α is 100,000 to 400,000 per cm. The index is at 1550 nm, from that spectrum alone. The index leaves out the defects' absorption, below the Tauc gap or under 0.25 eV in r²SCAN. A nearly gapless cell's index can be a fifth from the others'.", "check_against_measurements": {"summary": "Against measurements on chalcogenide films and glasses, this method's mean error, and its root-mean-square error in a change, were: density 3% low and 4% (32 cases, and 1 with no value); Young's modulus 14% low and 20% (32 cases); index 7% high and 11% (18 cases); dielectric constant κ 4% high and 24% (8 cases, and 2 with no value); Tauc gap 22% low and 29% (27 cases). Over amorphous materials of all sorts, they were 1% high and 2% for 50 bond lengths, and 1% high and 13% for 53 coordination numbers. Between like materials the Tauc gap did no better than predicting no change. There were too few cases to judge dielectric constant κ. No formation energy or thermal conductivity was compared.", "properties": {"density": {"bar": "met", "least_change_taken_as_resolved": "10%"}, "Young's modulus": {"bar": "missed, with an error in a change of 20%, against a bar of 13% and 44% for predicting no change", "least_change_taken_as_resolved": "22%"}, "refractive index": {"bar": "missed, with an error in a change of 11%, against a bar of 3.5% and 22% for predicting no change", "least_change_taken_as_resolved": "13%"}, "mean bond length": {"bar": "missed, with an error in a change of 2.7% among films, against a bar of 2% and 22% for predicting no change", "least_change_taken_as_resolved": "4%"}, "mean coordination number": {"bar": "missed, with an error in a change of 13% (15% among films), against a bar of 10% and 69% for predicting no change", "least_change_taken_as_resolved": "17%"}}, "failed": {"Tauc gap, between like materials": "an error in a change of 29%, against a bar of 9% and 24% for predicting no change"}}, "atoms_in_the_cell": {"As": 20, "Ge": 34, "Se": 46}, "density_g_per_cm3": 4.588, "youngs_modulus_gpa": 23.604, "mean_coordination": 2.84, "mean_bond_length_angstrom": 2.432, "formation_energy_ev_per_atom": -0.117, "static_dielectric_constant": 12.289, "refractive_index": 3.049, "tauc_gap_ev": 1.244, "bulk_modulus_gpa": 18.677, "shear_modulus_gpa": 9.153, "electronic_dielectric_constant": 8.514, "hse06_gap_between_levels_at_gamma_ev": 1.104, "failures": [], "structure_from_the_learned_potential": {"cubic_cell_side_angstrom": 14.001, "positions_angstrom": {"As": [[8.347, 8.514, 8.584], [8.573, 12.374, 10.569], [5.642, 13.635, 7.954], [4.446, 1.565, 4.625], [6.43, 4.307, 10.694], [10.918, 13.28, 12.384], [1.965, 12.407, 2.991], [10.361, 1.692, 9.58], [13.756, 4.876, 9.073], [2.672, 3.206, 9.885], [3.493, 3.679, 3.838], [2.72, 4.99, 6.62], [4.629, 2.677, 11.265], [12.316, 12.757, 10.434], [0.241, 4.883, 6.634], [10.427, 12.186, 8.955], [8.141, 0.767, 10.014], [11.333, 2.597, 1.357], [5.326, 6.341, 9.813], [1.155, 6.65, 9.997]], "Ge": [[6.684, 1.925, 3.692], [13.474, 2.163, 0.141], [10.512, 9.752, 8.967], [6.326, 4.744, 1.364], [3.413, 10.519, 3.489], [11.088, 7.418, 6.518], [3.912, 13.932, 2.882], [13.239, 10.569, 11.098], [13.631, 2.414, 6.289], [12.777, 0.412, 3.608], [6.102, 7.646, 13.252], [11.661, 5.971, 8.474], [4.89, 0.425, 10.268], [2.992, 6.589, 1.891], [5.962, 12.585, 3.257], [9.392, 3.915, 9.006], [3.093, 5.489, 9.067], [11.179, 1.703, 11.879], [0.82, 5.523, 13.036], [9.77, 11.351, 5.756], [4.619, 10.257, 1.316], [3.313, 3.019, 1.46], [12.745, 8.389, 0.694], [11.854, 5.036, 1.667], [0.836, 8.604, 8.35], [5.635, 4.994, 3.831], [11.746, 7.079, 4.088], [3.189, 7.304, 5.759], [6.77, 11.753, 8.968], [10.582, 10.206, 2.372], [12.494, 12.685, 0.121], [1.876, 0.333, 8.397], [1.16, 13.046, 5.203], [5.376, 10.975, 11.981]], "Se": [[8.73, 7.204, 6.649], [10.343, 9.136, 0.337], [5.5, 7.028, 5.058], [12.546, 9.288, 3.456], [0.976, 3.702, 1.209], [7.288, 9.604, 12.631], [3.226, 8.865, 7.504], [7.825, 0.544, 7.643], [5.257, 7.952, 1.516], [11.642, 9.73, 6.811], [10.018, 6.139, 2.755], [13.751, 10.728, 13.482], [3.437, 10.584, 13.302], [2.608, 13.678, 10.55], [5.226, 11.012, 4.923], [1.648, 7.549, 0.163], [8.845, 9.949, 3.93], [7.834, 13.856, 4.025], [13.491, 5.626, 3.344], [4.27, 4.687, 0.075], [11.624, 2.023, 5.108], [12.313, 5.975, 13.485], [13.394, 2.539, 11.808], [2.135, 8.499, 3.841], [12.908, 12.551, 5.274], [10.019, 5.852, 10.254], [1.166, 1.434, 4.691], [3.805, 0.855, 0.685], [9.928, 2.956, 13.453], [10.725, 4.242, 7.078], [6.676, 11.434, 1.327], [5.924, 13.29, 12.188], [7.382, 3.811, 4.942], [5.019, 10.328, 9.755], [1.341, 10.277, 10.123], [11.775, 8.71, 10.692], [13.616, 1.059, 8.279], [2.379, 12.424, 7.102], [7.08, 3.917, 8.426], [7.666, 10.409, 7.159], [7.713, 5.967, 13.802], [3.261, 2.167, 7.778], [0.422, 0.029, 0.461], [7.172, 2.518, 1.405], [4.26, 7.206, 11.806], [11.004, 12.565, 2.018]]}}, "structure_relaxed_by_dft": {"cubic_cell_side_angstrom": 14.012, "positions_angstrom": {"As": [[8.453, 8.396, 8.667], [8.516, 12.318, 10.662], [5.63, 13.585, 7.954], [4.563, 1.568, 4.667], [6.431, 4.211, 10.737], [10.886, 13.295, 12.438], [2.012, 12.435, 3.083], [10.347, 1.663, 9.58], [13.734, 4.745, 9.246], [2.646, 3.177, 9.981], [3.571, 3.649, 3.878], [2.635, 4.948, 6.67], [4.63, 2.6, 11.301], [12.322, 12.701, 10.531], [0.146, 4.88, 6.771], [10.407, 12.109, 9.069], [8.133, 0.736, 10.097], [11.506, 2.763, 1.279], [5.342, 6.284, 9.896], [1.165, 6.547, 10.117]], "Ge": [[6.781, 1.942, 3.671], [13.609, 2.116, 0.093], [10.584, 9.658, 9.048], [6.306, 4.767, 1.356], [3.407, 10.499, 3.544], [11.396, 7.249, 6.436], [3.983, 13.923, 2.953], [13.248, 10.535, 11.258], [13.6, 2.41, 6.337], [12.872, 0.463, 3.548], [5.956, 7.641, 13.242], [11.689, 6.109, 8.749], [4.837, 0.35, 10.273], [2.897, 6.603, 1.854], [6.009, 12.554, 3.31], [9.406, 3.921, 9.057], [3.103, 5.431, 9.11], [11.258, 1.674, 11.856], [1.212, 5.534, 12.82], [9.829, 11.372, 5.985], [4.574, 10.26, 1.349], [3.31, 2.983, 1.496], [11.943, 8.533, 0.386], [12.2, 5.185, 1.227], [0.796, 8.525, 8.471], [5.687, 4.992, 3.863], [11.521, 7.371, 3.679], [3.169, 7.248, 5.784], [6.762, 11.696, 8.985], [10.573, 10.674, 2.398], [12.491, 12.759, 0.16], [1.774, 0.285, 8.477], [1.159, 13.094, 5.27], [5.272, 10.964, 11.978]], "Se": [[8.944, 7.146, 6.746], [9.918, 10.041, 0.269], [5.507, 7.001, 5.138], [12.648, 9.533, 2.759], [0.998, 3.597, 1.324], [7.151, 9.58, 12.576], [3.199, 8.799, 7.534], [7.824, 0.523, 7.72], [5.235, 7.94, 1.528], [11.676, 9.715, 6.897], [10.286, 6.556, 1.647], [13.648, 10.687, 13.664], [3.369, 10.573, 13.344], [2.54, 13.669, 10.641], [5.265, 10.945, 4.955], [1.541, 7.597, 0.186], [9.012, 10.05, 4.032], [7.882, 13.848, 4.057], [13.408, 5.851, 3.186], [4.241, 4.63, 0.071], [11.628, 2.016, 5.084], [12.751, 5.707, 12.968], [13.548, 2.281, 11.741], [2.122, 8.471, 3.851], [12.93, 12.524, 5.165], [9.887, 5.723, 10.485], [1.266, 1.474, 4.844], [3.879, 0.824, 0.75], [10.048, 2.999, 13.396], [10.863, 4.277, 7.223], [6.658, 11.416, 1.339], [5.847, 13.266, 12.217], [7.501, 3.829, 4.928], [4.899, 10.371, 9.741], [1.334, 10.218, 10.255], [11.827, 8.649, 10.836], [13.517, 0.939, 8.271], [2.322, 12.388, 7.186], [7.069, 3.875, 8.459], [7.682, 10.275, 7.233], [7.582, 5.964, 13.672], [3.17, 2.116, 7.863], [0.482, 13.962, 0.464], [7.215, 2.544, 1.386], [4.115, 7.177, 11.808], [10.977, 13.048, 2.109]]}}, "run_times": ["melt and quench on a learned NEP in LAMMPS, and an anneal on PET-MAD-S 1.6, 6 runs (100 atoms): 1,429 to 3,003 s each on 4 vCPUs (AMD EPYC).", "r²SCAN+rVV10 relaxation in VASP, 6 runs (100 atoms): 428 to 1,468 s each on 16 vCPUs (AMD EPYC, Intel Xeon).", "r²SCAN response to a field in VASP, 4 runs (100 atoms): 1,481 to 2,895 s each on 16 vCPUs (AMD EPYC, Intel Xeon).", "r²SCAN+rVV10 force constants in VASP, 4 runs (100 atoms): 686 to 835 s each on 16 vCPUs (AMD EPYC, Intel Xeon).", "r²SCAN+rVV10 elastic constants in VASP, 6 runs (100 atoms): 632 to 1,692 s each on 16 vCPUs (AMD EPYC, Intel Xeon).", "HSE06 levels in VASP, 4 runs (100 atoms): 147 to 318 s each on 16 vCPUs (AMD EPYC).", "r²SCAN optical spectrum in VASP, 4 runs (100 atoms): 498 to 834 s each on 16 vCPUs (AMD EPYC, Intel Xeon)."]}